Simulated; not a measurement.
{"formula": "Na3Pu3TeS8", "space_group": "R-3m", "property": "magnetic ground state among collinear orders", "method": {"name": "r²SCAN", "program": "dft", "known_error": "On compounds of Ce, Yb and the actinides in our tests, it told rightly whether a magnet has a net moment or is an antiferromagnet in 29 of 41, and gave moments to 30 of 43 that have no magnetic order."}, "notes": ["The moments are spins alone, and a site's is that within a sphere whose radius is about 0.4 of its atom's shortest bond.", "A label such as S1 counts that element's sites, in the structure's order.", "The values with spin–orbit coupling rest on a further run, with no atom moved and the spins started along c. All the others leave it out. A small change in an actinide's spin doesn't show that the coupling matters little.", "A partly filled 5f shell has several states in r²SCAN, and a calculation can end in one that is up to 0.1 eV per atom above the lowest, with another gap and another ranking of the magnetic orders.", "The moments on plutonium are the spins alone, without the orbital moment, which opposes the spin and is usually as large or larger. The real moments on plutonium, and their order, may be quite different, or they may vanish. With five 5f electrons plutonium's real moment is about 1 μB at most, and with six it is zero, so a larger spin here doesn't mean a larger real moment.", "r²SCAN puts the filled 5f levels of plutonium too high and the empty ones too low, so the real gap may be much wider than r²SCAN's.", "With spin–orbit coupling a gap in r²SCAN is usually too narrow, so it needn't be nearer the real one than the gap without."], "caution": "Some of these results are doubtful; see the notes after them.", "values": {"magnetic_order": "ferromagnetic", "kind_of_order_is_decided_in_this_method": false, "net_moment_μB_per_formula_unit": 15.0, "magnetisation_T": 0.46, "site_moments_μB": {"Pu": 4.74, "Te": 0.03, "S1": -0.07, "S2": -0.05}, "with_spin_orbit": {"sizes_of_spin_moments_μB": {"Pu": 4.56}, "net_spin_moment_μB_per_formula_unit": 14.55}, "without_it_on_the_same_k_points": {"sizes_of_spin_moments_μB": {"Pu": 4.74}, "net_spin_moment_μB_per_formula_unit": 15.0}, "list_of_orders": [{"order": "parallel spins", "energy_meV_per_magnetic_atom": 0}, {"order": "spins opposed in none of the Pu–Pu pairs at 4.06 Å and all at 7.00 Å", "energy_meV_per_magnetic_atom": 0.2}, {"order": "spins opposed in 1/3 of the Pu–Pu pairs at 4.06 Å and 1/6 at 7.00 Å", "energy_meV_per_magnetic_atom": 13.5}, {"order": "spins opposed in 1/3 of the Pu–Pu pairs at 4.06 Å and 1/3 at 7.00 Å", "energy_meV_per_magnetic_atom": 13.6}]}, "structure": {"cell": {"a": 8.118, "c": 19.798}, "sites": [["Na", "9d", 0.5, 0, 0.5], ["Pu", "9e", 0.5, 0, 0], ["Te", "3a", 0, 0, 0], ["S", "6c", 0, 0, 0.2562], ["S", "18h", 0.1593, 0.8407, 0.0742]], "relaxed_in": "r²SCAN", "starting_structure": "a calculated one from the Alexandria database"}, "ground_state": {"method": "r²SCAN", "program": "dft", "energy_above_hull_meV_per_atom": 30}, "notes_on_the_results": {"notes": ["By their coarse meshes of k-points, the list's energies can be several meV off.", "The magnetic order is undecided, since the lowest states are too close to rank with confidence. One of them has opposed spins and no net moment, and the values are for another. The pairs that Te bridges at over 140° are Pu–Te–Pu at 8.12 Å (180°).", "This is the lowest state found from eight collinear starts. The list's distances and energies, per Pu, are from rougher runs with fewer k-points, on the structure relaxed from parallel spins. With the full k-points, and relaxed only where that promised a gain, the best other state lies 0.2 meV per Pu higher. The list leaves out further states, from +24 up."]}}